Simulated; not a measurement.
{"material": "amorphous Al₀.₈P₀.₂O₁.₇ on GaN", "family": "amorphous insulators on GaN and silicon carbide", "design": {"channel": "GaN", "host": "Al", "guest": "P", "share": 0.2, "nitrogen": 0}, "what": "one periodic stack of amorphous Al₀.₈P₀.₂O₁.₇ and GaN(0001), with two interfaces", "formula": "Al37Ga120H18N120O87P9", "method": "Quenched from the melt with the learned potential PET-MAD, and partly relaxed in r²SCAN with the channel's inner planes held. The barriers use this stack's line-up, HSE06 edges for the channel, and dielectric-dependent PBE0 edges for the vibrating glass. The channel is two mirrored halves, whose backs are capped with hydrogen and face each other across a gap.", "check_against_measurements": {"summary": "Barriers for holes were compared with 18 photoemission values from three groups, mostly of simple oxides on GaN. A change of insulator within one group's values was 0.63 eV off, against 1.03 eV for predicting no change, but among the metal oxides alone it was hardly better than predicting no change. Barriers for electrons failed the same check (1.6 eV off, no better than no change), and oxynitrides, the interface's own dipole and the other properties are unchecked.", "properties": {"barrier for holes": {"bar": "missed, with an error in a change of 0.63 eV, where 0.5 was allowed and predicting no change gives 1.03", "least_change_taken_as_resolved": "0.65 eV"}}, "failed": {"barrier for electrons": "an error in a change of 1.63 eV, against a bar of 0.50 and 1.60 for predicting no change"}}, "known_limit": "Against 12 measured cases on GaN and SiC, ten of this method's conduction edges were within about 0.8 eV, as often high as low. MgO's was about 3 eV too low, and that of an oxide of Al and Ti 1.5 eV too high. So a change in the barrier for electrons between insulators was no better than predicting none.", "caveats": ["By our own rule, a cell is partly crystallised if its cations' strongest Bragg peak is over half a perfect crystal's. Glassy ones have 0.15 to 0.4 of it, and some lie between.", "The hybrid's gaps of these glasses can miss those of real films by about 2 eV either way. Silica's is 9.9 eV against a measured 8.9 (Afanas'ev and Stesmans, 2000), and MgO's barriers on GaN are 2.3 eV for holes and 0.1 for electrons, against a measured 1.2 and 2.8 (Supardan and colleagues, 2019)."], "against_photoemission": "This very pair wasn't compared. In the check's Al₂O₃ on GaN, the insulator's conduction edge over the channel's valence edge is 0.13 eV above the median of 3 series of measurements (whose values span 0.8 eV), and the barrier for holes is within 0.1 eV of the median of 2 series of measurements (whose values span 0.8 eV). This design may miss by another amount.", "quench_ps": 13.8, "partly_crystallised": false, "strongest_bragg_peak_of_the_cations": 0.35, "barriers_ev": {"electrons": 3.174, "holes": 1.791}, "r2scan_gap_at_one_k_point_ev": 2.213, "largest_force_left_ev_angstrom": 0.088, "structure_from_learned_potential": {"lattice_angstrom": [[9.567, 5.524, 0.0], [-9.567, 5.524, 0.0], [0.0, 0.0, 46.783]], "sites_fractional": [["Ga", 0.0092, 0.5116, 0.598], ["Ga", 0.1822, 0.8456, 0.601], ["Ga", 0.0113, 0.0155, 0.5999], ["Ga", 0.1765, 0.3444, 0.5987], ["Ga", 0.3395, 0.6703, 0.6005], ["Ga", 0.3389, 0.1725, 0.5996], ["Ga", 0.5084, 0.5092, 0.5951], ["Ga", 0.6812, 0.8381, 0.6012], ["Ga", 0.5147, 0.0113, 0.6009], ["Ga", 0.6684, 0.3399, 0.5999], ["Ga", 0.8402, 0.6742, 0.6], ["Ga", 0.8408, 0.1822, 0.5975], ["N", 0.1779, 0.6778, 0.5857], ["N", 0.3468, 0.0098, 0.5865], ["N", 0.1759, 0.1763, 0.5852], ["N", 0.3406, 0.5097, 0.5842], ["N", 0.5107, 0.8396, 0.5892], ["N", 0.5028, 0.3377, 0.5854], ["N", 0.6781, 0.6763, 0.5842], ["N", 0.8398, 0.0109, 0.5868], ["N", 0.6709, 0.176, 0.5847], ["N", 0.8379, 0.5051, 0.5858], ["N", 0.0107, 0.8438, 0.5882], ["N", 0.0102, 0.3447, 0.5855], ["Ga", 0.1686, 0.6685, 0.5442], ["Ga", 0.3352, 0.0012, 0.5446], ["Ga", 0.168, 0.1678, 0.544], ["Ga", 0.3335, 0.5012, 0.5434], ["Ga", 0.5015, 0.834, 0.5454], ["Ga", 0.5002, 0.3328, 0.5438], ["Ga", 0.6689, 0.6686, 0.5434], ["Ga", 0.8339, 0.0009, 0.5446], ["Ga", 0.6663, 0.1677, 0.5437], ["Ga", 0.8333, 0.5003, 0.5443], ["Ga", 0.0017, 0.8346, 0.5452], ["Ga", 0.0016, 0.335, 0.5438], ["N", 0.0, 0.5, 0.5305], ["N", 0.1667, 0.8333, 0.5305], ["N", 0.0, 0.0, 0.5305], ["N", 0.1667, 0.3333, 0.5305], ["N", 0.3333, 0.6667, 0.5305], ["N", 0.3333, 0.1667, 0.5305], ["N", 0.5, 0.5, 0.5305], ["N", 0.6667, 0.8333, 0.5305], ["N", 0.5, 0.0, 0.5305], ["N", 0.6667, 0.3333, 0.5305], ["N", 0.8333, 0.6667, 0.5305], ["N", 0.8333, 0.1667, 0.5305], ["Ga", 0.0, 0.5, 0.4887], ["Ga", 0.1667, 0.8333, 0.4887], ["Ga", 0.0, 0.0, 0.4887], ["Ga", 0.1667, 0.3333, 0.4887], ["Ga", 0.3333, 0.6667, 0.4887], ["Ga", 0.3333, 0.1667, 0.4887], ["Ga", 0.5, 0.5, 0.4887], ["Ga", 0.6667, 0.8333, 0.4887], ["Ga", 0.5, 0.0, 0.4887], ["Ga", 0.6667, 0.3333, 0.4887], ["Ga", 0.8333, 0.6667, 0.4887], ["Ga", 0.8333, 0.1667, 0.4887], ["N", 0.1667, 0.6667, 0.475], ["N", 0.3333, 1.0, 0.475], ["N", 0.1667, 0.1667, 0.475], ["N", 0.3333, 0.5, 0.475], ["N", 0.5, 0.8333, 0.475], ["N", 0.5, 0.3333, 0.475], ["N", 0.6667, 0.6667, 0.475], ["N", 0.8333, 1.0, 0.475], ["N", 0.6667, 0.1667, 0.475], ["N", 0.8333, 0.5, 0.475], ["N", 0.0, 0.8333, 0.475], ["N", 1.0, 0.3333, 0.475], ["Ga", 0.1667, 0.6667, 0.4332], ["Ga", 0.3333, 1.0, 0.4332], ["Ga", 0.1667, 0.1667, 0.4332], ["Ga", 0.3333, 0.5, 0.4332], ["Ga", 0.5, 0.8333, 0.4332], ["Ga", 0.5, 0.3333, 0.4332], ["Ga", 0.6667, 0.6667, 0.4332], ["Ga", 0.8333, 1.0, 0.4332], ["Ga", 0.6667, 0.1667, 0.4332], ["Ga", 0.8333, 0.5, 0.4332], ["Ga", 0.0, 0.8333, 0.4332], ["Ga", 1.0, 0.3333, 0.4332], ["N", 0.0, 0.5, 0.4195], ["N", 0.1667, 0.8333, 0.4195], ["N", 0.0, 0.0, 0.4195], ["N", 0.1667, 0.3333, 0.4195], ["N", 0.3333, 0.6667, 0.4195], ["N", 0.3333, 0.1667, 0.4195], ["N", 0.5, 0.5, 0.4195], ["N", 0.6667, 0.8333, 0.4195], ["N", 0.5, 0.0, 0.4195], ["N", 0.6667, 0.3333, 0.4195], ["N", 0.8333, 0.6667, 0.4195], ["N", 0.8333, 0.1667, 0.4195], ["Ga", 0.0, 0.5, 0.3777], ["Ga", 0.1667, 0.8333, 0.3777], ["Ga", 0.0, 0.0, 0.3777], ["Ga", 0.1667, 0.3333, 0.3777], ["Ga", 0.3333, 0.6667, 0.3777], ["Ga", 0.3333, 0.1667, 0.3777], ["Ga", 0.5, 0.5, 0.3777], ["Ga", 0.6667, 0.8333, 0.3777], ["Ga", 0.5, 0.0, 0.3777], ["Ga", 0.6667, 0.3333, 0.3777], ["Ga", 0.8333, 0.6667, 0.3777], ["Ga", 0.8333, 0.1667, 0.3777], ["N", 0.1667, 0.6667, 0.364], ["N", 0.3333, 1.0, 0.364], ["N", 0.1667, 0.1667, 0.364], ["N", 0.3333, 0.5, 0.364], ["N", 0.5, 0.8333, 0.364], ["N", 0.5, 0.3333, 0.364], ["N", 0.6667, 0.6667, 0.364], ["N", 0.8333, 1.0, 0.364], ["N", 0.6667, 0.1667, 0.364], ["N", 0.8333, 0.5, 0.364], ["N", 0.0, 0.8333, 0.364], ["N", 1.0, 0.3333, 0.364], ["H", 0.3333, 1.0, 0.3422], ["H", 0.1667, 0.1667, 0.3422], ["H", 0.3333, 0.5, 0.3422], ["H", 0.5, 0.8333, 0.3422], ["H", 0.6667, 0.6667, 0.3422], ["H", 0.6667, 0.1667, 0.3422], ["H", 0.8333, 0.5, 0.3422], ["H", 0.0, 0.8333, 0.3422], ["H", 1.0, 0.3333, 0.3422], ["Ga", 0.9962, 0.4958, 0.0014], ["Ga", 0.1666, 0.8294, 0.9985], ["Ga", 0.9962, 0.9967, 0.0011], ["Ga", 0.1593, 0.3278, 0.0013], ["Ga", 0.329, 0.6622, 0.9999], ["Ga", 0.3406, 0.1666, 0.9989], ["Ga", 0.4954, 0.4983, 0.9972], ["Ga", 0.6643, 0.8269, 0.0026], ["Ga", 0.4946, 0.9914, 0.0012], ["Ga", 0.665, 0.3361, 0.0003], ["Ga", 0.8323, 0.6676, 0.0004], ["Ga", 0.8248, 0.1596, 0.9996], ["N", 0.1654, 0.6661, 0.0142], ["N", 0.3301, 0.9967, 0.013], ["N", 0.1697, 0.1639, 0.012], ["N", 0.3275, 0.4954, 0.0131], ["N", 0.4958, 0.8253, 0.0148], ["N", 0.4979, 0.3343, 0.0135], ["N", 0.6628, 0.6592, 0.0139], ["N", 0.8306, 0.9978, 0.015], ["N", 0.661, 0.1646, 0.0125], ["N", 0.8305, 0.5002, 0.0136], ["N", 0.0031, 0.8335, 0.0136], ["N", 0.991, 0.3241, 0.0147], ["Ga", 0.1671, 0.6672, 0.0555], ["Ga", 0.3323, 0.9993, 0.0552], ["Ga", 0.1677, 0.1664, 0.055], ["Ga", 0.3333, 0.5, 0.055], ["Ga", 0.4991, 0.8317, 0.056], ["Ga", 0.4996, 0.334, 0.0551], ["Ga", 0.6659, 0.6648, 0.0554], ["Ga", 0.8332, 0.0003, 0.0561], ["Ga", 0.6665, 0.1667, 0.0551], ["Ga", 0.8331, 0.5002, 0.0555], ["Ga", 0.001, 0.8333, 0.0554], ["Ga", 0.9986, 0.3319, 0.0558], ["N", 0.0, 0.5, 0.0692], ["N", 0.1667, 0.8333, 0.0692], ["N", 0.0, 0.0, 0.0692], ["N", 0.1667, 0.3333, 0.0692], ["N", 0.3333, 0.6667, 0.0692], ["N", 0.3333, 0.1667, 0.0692], ["N", 0.5, 0.5, 0.0692], ["N", 0.6667, 0.8333, 0.0692], ["N", 0.5, 0.0, 0.0692], ["N", 0.6667, 0.3333, 0.0692], ["N", 0.8333, 0.6667, 0.0692], ["N", 0.8333, 0.1667, 0.0692], ["Ga", 0.0, 0.5, 0.111], ["Ga", 0.1667, 0.8333, 0.111], ["Ga", 0.0, 0.0, 0.111], ["Ga", 0.1667, 0.3333, 0.111], ["Ga", 0.3333, 0.6667, 0.111], ["Ga", 0.3333, 0.1667, 0.111], ["Ga", 0.5, 0.5, 0.111], ["Ga", 0.6667, 0.8333, 0.111], ["Ga", 0.5, 0.0, 0.111], ["Ga", 0.6667, 0.3333, 0.111], ["Ga", 0.8333, 0.6667, 0.111], ["Ga", 0.8333, 0.1667, 0.111], ["N", 0.1667, 0.6667, 0.1247], ["N", 0.3333, 1.0, 0.1247], ["N", 0.1667, 0.1667, 0.1247], ["N", 0.3333, 0.5, 0.1247], ["N", 0.5, 0.8333, 0.1247], ["N", 0.5, 0.3333, 0.1247], ["N", 0.6667, 0.6667, 0.1247], ["N", 0.8333, 1.0, 0.1247], ["N", 0.6667, 0.1667, 0.1247], ["N", 0.8333, 0.5, 0.1247], ["N", 0.0, 0.8333, 0.1247], ["N", 1.0, 0.3333, 0.1247], ["Ga", 0.1667, 0.6667, 0.1665], ["Ga", 0.3333, 1.0, 0.1665], ["Ga", 0.1667, 0.1667, 0.1665], ["Ga", 0.3333, 0.5, 0.1665], ["Ga", 0.5, 0.8333, 0.1665], ["Ga", 0.5, 0.3333, 0.1665], ["Ga", 0.6667, 0.6667, 0.1665], ["Ga", 0.8333, 1.0, 0.1665], ["Ga", 0.6667, 0.1667, 0.1665], ["Ga", 0.8333, 0.5, 0.1665], ["Ga", 0.0, 0.8333, 0.1665], ["Ga", 1.0, 0.3333, 0.1665], ["N", 0.0, 0.5, 0.1802], ["N", 0.1667, 0.8333, 0.1802], ["N", 0.0, 0.0, 0.1802], ["N", 0.1667, 0.3333, 0.1802], ["N", 0.3333, 0.6667, 0.1802], ["N", 0.3333, 0.1667, 0.1802], ["N", 0.5, 0.5, 0.1802], ["N", 0.6667, 0.8333, 0.1802], ["N", 0.5, 0.0, 0.1802], ["N", 0.6667, 0.3333, 0.1802], ["N", 0.8333, 0.6667, 0.1802], ["N", 0.8333, 0.1667, 0.1802], ["Ga", 0.0, 0.5, 0.2221], ["Ga", 0.1667, 0.8333, 0.2221], ["Ga", 0.0, 0.0, 0.2221], ["Ga", 0.1667, 0.3333, 0.2221], ["Ga", 0.3333, 0.6667, 0.2221], ["Ga", 0.3333, 0.1667, 0.2221], ["Ga", 0.5, 0.5, 0.2221], ["Ga", 0.6667, 0.8333, 0.2221], ["Ga", 0.5, 0.0, 0.2221], ["Ga", 0.6667, 0.3333, 0.2221], ["Ga", 0.8333, 0.6667, 0.2221], ["Ga", 0.8333, 0.1667, 0.2221], ["N", 0.1667, 0.6667, 0.2357], ["N", 0.3333, 1.0, 0.2357], ["N", 0.1667, 0.1667, 0.2357], ["N", 0.3333, 0.5, 0.2357], ["N", 0.5, 0.8333, 0.2357], ["N", 0.5, 0.3333, 0.2357], ["N", 0.6667, 0.6667, 0.2357], ["N", 0.8333, 1.0, 0.2357], ["N", 0.6667, 0.1667, 0.2357], ["N", 0.8333, 0.5, 0.2357], ["N", 0.0, 0.8333, 0.2357], ["N", 1.0, 0.3333, 0.2357], ["H", 0.3333, 1.0, 0.2575], ["H", 0.1667, 0.1667, 0.2575], ["H", 0.3333, 0.5, 0.2575], ["H", 0.5, 0.8333, 0.2575], ["H", 0.6667, 0.6667, 0.2575], ["H", 0.6667, 0.1667, 0.2575], ["H", 0.8333, 0.5, 0.2575], ["H", 0.0, 0.8333, 0.2575], ["H", 1.0, 0.3333, 0.2575], ["O", 0.3276, 0.572, 0.8501], ["O", 0.6478, 0.5123, 0.6812], ["O", 0.2899, 0.782, 0.8476], ["O", 0.7159, 0.5718, 0.7764], ["O", 0.4872, 0.0307, 0.8042], ["O", 0.587, 0.0848, 0.7331], ["Al", 0.8737, 0.9682, 0.6585], ["O", 0.0041, 0.4894, 0.9636], ["O", 0.3978, 0.165, 0.9595], ["O", 0.2431, 0.8555, 0.6388], ["Al", 0.8309, 0.1033, 0.7948], ["O", 0.2465, 0.8432, 0.7337], ["O", 0.5796, 0.1619, 0.9254], ["O", 0.888, 0.5107, 0.6863], ["Al", 0.3382, 0.808, 0.9411], ["P", 0.7408, 0.6868, 0.7531], ["Al", 0.7292, 0.415, 0.766], ["O", 0.1346, 0.5611, 0.8186], ["Al", 0.6178, 0.152, 0.8878], ["O", 0.6611, 0.367, 0.6391], ["O", 0.8614, 0.7191, 0.9622], ["O", 0.7397, 0.1066, 0.8819], ["Al", 0.4997, 0.5912, 0.8581], ["O", 0.8264, 0.2417, 0.6343], ["O", 0.4947, 0.3277, 0.9168], ["Al", 0.0563, 0.234, 0.8244], ["O", 0.6008, 0.2748, 0.7856], ["Al", 0.7774, 0.628, 0.8257], ["O", 0.6657, 0.3255, 0.8754], ["O", 0.7868, 0.0957, 0.7589], ["O", 0.9266, 0.9149, 0.6895], ["O", 0.3922, 0.1825, 0.8169], ["Al", 0.9777, 0.1564, 0.9473], ["O", 0.5286, 0.6657, 0.6783], ["O", 0.181, 0.6878, 0.69], ["O", 0.7466, 0.9167, 0.9166], ["O", 0.0073, 0.541, 0.8718], ["P", 0.6503, 0.9967, 0.7429], ["O", 0.6771, 0.3713, 0.729], ["O", 0.4849, 0.9434, 0.9633], ["O", 0.8052, 0.1213, 0.9589], ["Al", 0.1423, 0.4818, 0.9488], ["Al", 0.9642, 0.9152, 0.7915], ["O", 0.3854, 0.7311, 0.7187], ["O", 0.7169, 0.2157, 0.6823], ["Al", 0.005, 0.7514, 0.9399], ["O", 0.1154, 0.886, 0.8691], ["O", 0.7413, 0.8242, 0.6386], ["Al", 0.5448, 0.7364, 0.7128], ["Al", 0.8306, 0.8519, 0.9431], ["O", 0.5486, 0.8865, 0.7636], ["O", 0.2287, 0.3221, 0.8166], ["O", 0.6702, 0.9187, 0.718], ["O", 0.0296, 0.2064, 0.8614], ["Al", 0.1618, 0.245, 0.8885], ["P", 0.0819, 0.6013, 0.9002], ["O", 0.9423, 0.8357, 0.916], ["O", 0.859, 0.9222, 0.866], ["O", 0.7662, 0.038, 0.6643], ["O", 0.5818, 0.7921, 0.8615], ["P", 0.7164, 0.1377, 0.6558], ["Al", 0.8764, 0.0736, 0.8836], ["Al", 0.9428, 0.8243, 0.8773], ["Al", 0.206, 0.9552, 0.7534], ["Al", 0.7281, 0.8374, 0.8374], ["Al", 0.9555, 0.4544, 0.8066], ["O", 0.1742, 0.9723, 0.6813], ["O", 0.328, 0.1596, 0.6399], ["Al", 0.3391, 0.0229, 0.6656], ["O", 0.2208, 0.753, 0.9026], ["O", 0.3085, 0.6347, 0.6405], ["O", 0.2103, 0.3622, 0.6371], ["O", 0.8279, 0.6674, 0.7298], ["O", 0.627, 0.6466, 0.8296], ["Al", 0.586, 0.7936, 0.8982], ["O", 0.0283, 0.0682, 0.6381], ["O", 0.3913, 0.924, 0.6885], ["O", 0.4751, 0.4955, 0.9593], ["O", 0.6023, 0.6589, 0.7396], ["O", 0.1043, 0.9008, 0.7829], ["Al", 0.5216, 0.8931, 0.8], ["Al", 0.6407, 0.9554, 0.9448], ["Al", 0.6026, 0.2104, 0.7091], ["O", 0.0147, 0.5593, 0.6363], ["O", 0.1161, 0.316, 0.9616], ["O", 0.5681, 0.0582, 0.6408], ["Al", 0.5146, 0.348, 0.665], ["O", 0.2763, 0.1989, 0.87], ["P", 0.0819, 0.0115, 0.6986], ["O", 0.8954, 0.4527, 0.7729], ["O", 0.3699, 0.0977, 0.7655], ["O", 0.6767, 0.8315, 0.9637], ["O", 0.974, 0.0775, 0.8015], ["Al", 0.6644, 0.6504, 0.6562], ["O", 0.2741, 0.3762, 0.9108], ["O", 0.3888, 0.7247, 0.8069], ["O", 0.9737, 0.0055, 0.9616], ["O", 0.971, 0.6107, 0.918], ["O", 0.1074, 0.0034, 0.7302], ["O", 0.1757, 0.8207, 0.9569], ["P", 0.2815, 0.6564, 0.8312], ["O", 0.518, 0.5391, 0.6335], ["Al", 0.2084, 0.222, 0.6567], ["O", 0.6514, 0.3553, 0.9604], ["Al", 0.2742, 0.8981, 0.8709], ["O", 0.2968, 0.6452, 0.9592], ["Al", 0.8409, 0.5059, 0.6518], ["O", 0.0073, 0.1475, 0.9113], ["O", 0.8214, 0.8326, 0.7658], ["Al", 0.4405, 0.4674, 0.9236], ["P", 0.3015, 0.7985, 0.7083], ["O", 0.9249, 0.2751, 0.8116], ["O", 0.435, 0.074, 0.8768], ["O", 0.4817, 0.4131, 0.8556], ["O", 0.4909, 0.8518, 0.9185], ["Al", 0.1806, 0.6805, 0.6529], ["Al", 0.375, 0.5203, 0.6558], ["O", 0.8354, 0.497, 0.8266], ["Al", 0.4653, 0.269, 0.8783], ["O", 0.3675, 0.3687, 0.6729], ["Al", 0.824, 0.4861, 0.8651], ["O", 0.1185, 0.1605, 0.6899], ["O", 0.5303, 0.6102, 0.8991], ["P", 0.4603, 0.1454, 0.7925], ["O", 0.4702, 0.1918, 0.6852], ["O", 0.817, 0.6458, 0.6391], ["O", 0.1248, 0.5005, 0.9121], ["O", 0.8719, 0.8092, 0.8202], ["Al", 0.3356, 0.284, 0.8349], ["O", 0.6958, 0.9541, 0.8137], ["Al", 0.771, 0.5239, 0.7071], ["P", 0.5312, 0.2506, 0.9417], ["O", 0.8208, 0.6448, 0.866]]}, "structure_after_r2scan": {"lattice_angstrom": [[9.567, 5.524, 0.0], [-9.567, 5.524, 0.0], [0.0, 0.0, 46.783]], "sites_fractional": [["Ga", 0.0065, 0.5088, 0.5982], ["Ga", 0.1808, 0.8425, 0.6011], ["Ga", 0.0087, 0.0122, 0.6002], ["Ga", 0.1745, 0.341, 0.5988], ["Ga", 0.3373, 0.6669, 0.6008], ["Ga", 0.3362, 0.1682, 0.5999], ["Ga", 0.5063, 0.5066, 0.5953], ["Ga", 0.6787, 0.8347, 0.6013], ["Ga", 0.5137, 0.0083, 0.6011], ["Ga", 0.6662, 0.337, 0.6001], ["Ga", 0.838, 0.6712, 0.6003], ["Ga", 0.839, 0.1795, 0.5979], ["N", 0.1759, 0.6748, 0.5858], ["N", 0.3459, 0.0068, 0.5866], ["N", 0.1738, 0.173, 0.5853], ["N", 0.3382, 0.5066, 0.5843], ["N", 0.5085, 0.8365, 0.5892], ["N", 0.5004, 0.3348, 0.5856], ["N", 0.6764, 0.6737, 0.5843], ["N", 0.8377, 0.0082, 0.587], ["N", 0.6698, 0.1737, 0.5849], ["N", 0.8356, 0.5027, 0.5859], ["N", 0.0092, 0.8412, 0.5884], ["N", 0.0082, 0.3422, 0.5857], ["Ga", 0.1684, 0.6681, 0.5443], ["Ga", 0.3353, 0.0009, 0.5447], ["Ga", 0.1678, 0.1675, 0.5441], ["Ga", 0.3332, 0.501, 0.5435], ["Ga", 0.5012, 0.8336, 0.5455], ["Ga", 0.4998, 0.3325, 0.544], ["Ga", 0.6688, 0.6684, 0.5435], ["Ga", 0.8336, 0.0006, 0.5447], ["Ga", 0.6662, 0.1675, 0.5439], ["Ga", 0.8329, 0.5, 0.5444], ["Ga", 0.0014, 0.8342, 0.5453], ["Ga", 0.0014, 0.3348, 0.544], ["N", 0.0, 0.5, 0.5305], ["N", 0.1667, 0.8333, 0.5305], ["N", 0.0, 0.0, 0.5305], ["N", 0.1667, 0.3333, 0.5305], ["N", 0.3333, 0.6667, 0.5305], ["N", 0.3333, 0.1667, 0.5305], ["N", 0.5, 0.5, 0.5305], ["N", 0.6667, 0.8333, 0.5305], ["N", 0.5, 0.0, 0.5305], ["N", 0.6667, 0.3333, 0.5305], ["N", 0.8333, 0.6667, 0.5305], ["N", 0.8333, 0.1667, 0.5305], ["Ga", 0.0, 0.5, 0.4887], ["Ga", 0.1667, 0.8333, 0.4887], ["Ga", 0.0, 0.0, 0.4887], ["Ga", 0.1667, 0.3333, 0.4887], ["Ga", 0.3333, 0.6667, 0.4887], ["Ga", 0.3333, 0.1667, 0.4887], ["Ga", 0.5, 0.5, 0.4887], ["Ga", 0.6667, 0.8333, 0.4887], ["Ga", 0.5, 0.0, 0.4887], ["Ga", 0.6667, 0.3333, 0.4887], ["Ga", 0.8333, 0.6667, 0.4887], ["Ga", 0.8333, 0.1667, 0.4887], ["N", 0.1667, 0.6667, 0.475], ["N", 0.3333, 1.0, 0.475], ["N", 0.1667, 0.1667, 0.475], ["N", 0.3333, 0.5, 0.475], ["N", 0.5, 0.8333, 0.475], ["N", 0.5, 0.3333, 0.475], ["N", 0.6667, 0.6667, 0.475], ["N", 0.8333, 1.0, 0.475], ["N", 0.6667, 0.1667, 0.475], ["N", 0.8333, 0.5, 0.475], ["N", 0.0, 0.8333, 0.475], ["N", 1.0, 0.3333, 0.475], ["Ga", 0.1667, 0.6667, 0.4332], ["Ga", 0.3333, 1.0, 0.4332], ["Ga", 0.1667, 0.1667, 0.4332], ["Ga", 0.3333, 0.5, 0.4332], ["Ga", 0.5, 0.8333, 0.4332], ["Ga", 0.5, 0.3333, 0.4332], ["Ga", 0.6667, 0.6667, 0.4332], ["Ga", 0.8333, 1.0, 0.4332], ["Ga", 0.6667, 0.1667, 0.4332], ["Ga", 0.8333, 0.5, 0.4332], ["Ga", 0.0, 0.8333, 0.4332], ["Ga", 1.0, 0.3333, 0.4332], ["N", 0.0, 0.5, 0.4195], ["N", 0.1667, 0.8333, 0.4195], ["N", 0.0, 0.0, 0.4195], ["N", 0.1667, 0.3333, 0.4195], ["N", 0.3333, 0.6667, 0.4195], ["N", 0.3333, 0.1667, 0.4195], ["N", 0.5, 0.5, 0.4195], ["N", 0.6667, 0.8333, 0.4195], ["N", 0.5, 0.0, 0.4195], ["N", 0.6667, 0.3333, 0.4195], ["N", 0.8333, 0.6667, 0.4195], ["N", 0.8333, 0.1667, 0.4195], ["Ga", 0.0, 0.5, 0.3777], ["Ga", 0.1667, 0.8333, 0.3777], ["Ga", 0.0, 0.0, 0.3777], ["Ga", 0.1667, 0.3333, 0.3777], ["Ga", 0.3333, 0.6667, 0.3777], ["Ga", 0.3333, 0.1667, 0.3777], ["Ga", 0.5, 0.5, 0.3777], ["Ga", 0.6667, 0.8333, 0.3777], ["Ga", 0.5, 0.0, 0.3777], ["Ga", 0.6667, 0.3333, 0.3777], ["Ga", 0.8333, 0.6667, 0.3777], ["Ga", 0.8333, 0.1667, 0.3777], ["N", 0.1667, 0.6667, 0.364], ["N", 0.3333, 1.0, 0.364], ["N", 0.1667, 0.1667, 0.364], ["N", 0.3333, 0.5, 0.364], ["N", 0.5, 0.8333, 0.364], ["N", 0.5, 0.3333, 0.364], ["N", 0.6667, 0.6667, 0.364], ["N", 0.8333, 1.0, 0.364], ["N", 0.6667, 0.1667, 0.364], ["N", 0.8333, 0.5, 0.364], ["N", 0.0, 0.8333, 0.364], ["N", 1.0, 0.3333, 0.364], ["H", 0.3333, 1.0, 0.3422], ["H", 0.1667, 0.1667, 0.3422], ["H", 0.3333, 0.5, 0.3422], ["H", 0.5, 0.8333, 0.3422], ["H", 0.6667, 0.6667, 0.3422], ["H", 0.6667, 0.1667, 0.3422], ["H", 0.8333, 0.5, 0.3422], ["H", 0.0, 0.8333, 0.3422], ["H", 1.0, 0.3333, 0.3422], ["Ga", 0.9943, 0.4936, 0.0012], ["Ga", 0.1635, 0.8279, 0.9985], ["Ga", 0.9931, 0.9947, 0.0008], ["Ga", 0.1564, 0.3253, 0.0011], ["Ga", 0.3262, 0.6602, 0.9996], ["Ga", 0.3379, 0.1648, 0.999], ["Ga", 0.4921, 0.4962, 0.9974], ["Ga", 0.6615, 0.8254, 0.0029], ["Ga", 0.4917, 0.9895, 0.0011], ["Ga", 0.6621, 0.3343, 0.9999], ["Ga", 0.8294, 0.6659, 0.0004], ["Ga", 0.8219, 0.1577, 0.9994], ["N", 0.1632, 0.6648, 0.0141], ["N", 0.3276, 0.995, 0.0132], ["N", 0.167, 0.1618, 0.012], ["N", 0.3245, 0.4936, 0.0131], ["N", 0.4931, 0.8236, 0.0149], ["N", 0.4957, 0.3326, 0.0135], ["N", 0.6601, 0.6573, 0.014], ["N", 0.8284, 0.9965, 0.0151], ["N", 0.6585, 0.1632, 0.0125], ["N", 0.8284, 0.4983, 0.0134], ["N", 0.0004, 0.8321, 0.0136], ["N", 0.9887, 0.3219, 0.0148], ["Ga", 0.1669, 0.6671, 0.0553], ["Ga", 0.3319, 0.9991, 0.0551], ["Ga", 0.1673, 0.1662, 0.0549], ["Ga", 0.3328, 0.4998, 0.0549], ["Ga", 0.4986, 0.8315, 0.056], ["Ga", 0.4994, 0.3339, 0.0551], ["Ga", 0.6655, 0.6645, 0.0554], ["Ga", 0.8331, 0.0004, 0.056], ["Ga", 0.6662, 0.1666, 0.055], ["Ga", 0.8327, 0.5, 0.0553], ["Ga", 0.0008, 0.8333, 0.0553], ["Ga", 0.9983, 0.3316, 0.0558], ["N", 0.0, 0.5, 0.0692], ["N", 0.1667, 0.8333, 0.0692], ["N", 0.0, 0.0, 0.0692], ["N", 0.1667, 0.3333, 0.0692], ["N", 0.3333, 0.6667, 0.0692], ["N", 0.3333, 0.1667, 0.0692], ["N", 0.5, 0.5, 0.0692], ["N", 0.6667, 0.8333, 0.0692], ["N", 0.5, 0.0, 0.0692], ["N", 0.6667, 0.3333, 0.0692], ["N", 0.8333, 0.6667, 0.0692], ["N", 0.8333, 0.1667, 0.0692], ["Ga", 0.0, 0.5, 0.111], ["Ga", 0.1667, 0.8333, 0.111], ["Ga", 0.0, 0.0, 0.111], ["Ga", 0.1667, 0.3333, 0.111], ["Ga", 0.3333, 0.6667, 0.111], ["Ga", 0.3333, 0.1667, 0.111], ["Ga", 0.5, 0.5, 0.111], ["Ga", 0.6667, 0.8333, 0.111], ["Ga", 0.5, 0.0, 0.111], ["Ga", 0.6667, 0.3333, 0.111], ["Ga", 0.8333, 0.6667, 0.111], ["Ga", 0.8333, 0.1667, 0.111], ["N", 0.1667, 0.6667, 0.1247], ["N", 0.3333, 1.0, 0.1247], ["N", 0.1667, 0.1667, 0.1247], ["N", 0.3333, 0.5, 0.1247], ["N", 0.5, 0.8333, 0.1247], ["N", 0.5, 0.3333, 0.1247], ["N", 0.6667, 0.6667, 0.1247], ["N", 0.8333, 1.0, 0.1247], ["N", 0.6667, 0.1667, 0.1247], ["N", 0.8333, 0.5, 0.1247], ["N", 0.0, 0.8333, 0.1247], ["N", 1.0, 0.3333, 0.1247], ["Ga", 0.1667, 0.6667, 0.1665], ["Ga", 0.3333, 1.0, 0.1665], ["Ga", 0.1667, 0.1667, 0.1665], ["Ga", 0.3333, 0.5, 0.1665], ["Ga", 0.5, 0.8333, 0.1665], ["Ga", 0.5, 0.3333, 0.1665], ["Ga", 0.6667, 0.6667, 0.1665], ["Ga", 0.8333, 1.0, 0.1665], ["Ga", 0.6667, 0.1667, 0.1665], ["Ga", 0.8333, 0.5, 0.1665], ["Ga", 0.0, 0.8333, 0.1665], ["Ga", 1.0, 0.3333, 0.1665], ["N", 0.0, 0.5, 0.1802], ["N", 0.1667, 0.8333, 0.1802], ["N", 0.0, 0.0, 0.1802], ["N", 0.1667, 0.3333, 0.1802], ["N", 0.3333, 0.6667, 0.1802], ["N", 0.3333, 0.1667, 0.1802], ["N", 0.5, 0.5, 0.1802], ["N", 0.6667, 0.8333, 0.1802], ["N", 0.5, 0.0, 0.1802], ["N", 0.6667, 0.3333, 0.1802], ["N", 0.8333, 0.6667, 0.1802], ["N", 0.8333, 0.1667, 0.1802], ["Ga", 0.0, 0.5, 0.2221], ["Ga", 0.1667, 0.8333, 0.2221], ["Ga", 0.0, 0.0, 0.2221], ["Ga", 0.1667, 0.3333, 0.2221], ["Ga", 0.3333, 0.6667, 0.2221], ["Ga", 0.3333, 0.1667, 0.2221], ["Ga", 0.5, 0.5, 0.2221], ["Ga", 0.6667, 0.8333, 0.2221], ["Ga", 0.5, 0.0, 0.2221], ["Ga", 0.6667, 0.3333, 0.2221], ["Ga", 0.8333, 0.6667, 0.2221], ["Ga", 0.8333, 0.1667, 0.2221], ["N", 0.1667, 0.6667, 0.2357], ["N", 0.3333, 1.0, 0.2357], ["N", 0.1667, 0.1667, 0.2357], ["N", 0.3333, 0.5, 0.2357], ["N", 0.5, 0.8333, 0.2357], ["N", 0.5, 0.3333, 0.2357], ["N", 0.6667, 0.6667, 0.2357], ["N", 0.8333, 1.0, 0.2357], ["N", 0.6667, 0.1667, 0.2357], ["N", 0.8333, 0.5, 0.2357], ["N", 0.0, 0.8333, 0.2357], ["N", 1.0, 0.3333, 0.2357], ["H", 0.3333, 1.0, 0.2575], ["H", 0.1667, 0.1667, 0.2575], ["H", 0.3333, 0.5, 0.2575], ["H", 0.5, 0.8333, 0.2575], ["H", 0.6667, 0.6667, 0.2575], ["H", 0.6667, 0.1667, 0.2575], ["H", 0.8333, 0.5, 0.2575], ["H", 0.0, 0.8333, 0.2575], ["H", 1.0, 0.3333, 0.2575], ["O", 0.3137, 0.5615, 0.8504], ["O", 0.6433, 0.5053, 0.6812], ["O", 0.272, 0.7683, 0.8486], ["O", 0.7027, 0.5606, 0.7776], ["O", 0.4732, 0.0199, 0.8058], ["O", 0.5764, 0.0737, 0.733], ["Al", 0.8686, 0.9618, 0.6589], ["O", 0.001, 0.4818, 0.9637], ["O", 0.3895, 0.1608, 0.9596], ["O", 0.2402, 0.8501, 0.639], ["Al", 0.818, 0.0919, 0.7954], ["O", 0.2355, 0.8314, 0.7339], ["O", 0.5684, 0.1556, 0.9252], ["O", 0.8835, 0.5072, 0.6868], ["Al", 0.3292, 0.803, 0.9411], ["P", 0.7277, 0.6748, 0.754], ["Al", 0.7159, 0.4032, 0.7665], ["O", 0.1193, 0.549, 0.8193], ["Al", 0.6033, 0.1415, 0.8876], ["O", 0.6567, 0.3612, 0.6394], ["O", 0.8559, 0.7168, 0.9623], ["O", 0.7275, 0.0985, 0.8822], ["Al", 0.4866, 0.5822, 0.8583], ["O", 0.8249, 0.2343, 0.635], ["O", 0.484, 0.3221, 0.917], ["Al", 0.0443, 0.2244, 0.8241], ["O", 0.5879, 0.2605, 0.7855], ["Al", 0.7604, 0.6156, 0.8249], ["O", 0.65, 0.3155, 0.8754], ["O", 0.7742, 0.0842, 0.7595], ["O", 0.9202, 0.9064, 0.6896], ["O", 0.3816, 0.1759, 0.8173], ["Al", 0.9693, 0.1508, 0.9471], ["O", 0.5216, 0.6564, 0.679], ["O", 0.172, 0.6782, 0.6899], ["O", 0.7342, 0.907, 0.9168], ["O", 0.9908, 0.5341, 0.8727], ["P", 0.6378, 0.9852, 0.7435], ["O", 0.6675, 0.3612, 0.7292], ["O", 0.4774, 0.9378, 0.9635], ["O", 0.7972, 0.1155, 0.9589], ["Al", 0.1383, 0.4749, 0.9481], ["Al", 0.9511, 0.9035, 0.7921], ["O", 0.3738, 0.7183, 0.7191], ["O", 0.7103, 0.2099, 0.6824], ["Al", 0.999, 0.7504, 0.9395], ["O", 0.1014, 0.8771, 0.8688], ["O", 0.7346, 0.8194, 0.639], ["Al", 0.5337, 0.7247, 0.7137], ["Al", 0.8216, 0.8463, 0.9429], ["O", 0.5338, 0.8771, 0.7643], ["O", 0.2159, 0.3118, 0.8165], ["O", 0.6588, 0.9058, 0.7191], ["O", 0.0187, 0.2003, 0.8614], ["Al", 0.1506, 0.2389, 0.8889], ["P", 0.0678, 0.5942, 0.9009], ["O", 0.9322, 0.8298, 0.9156], ["O", 0.8464, 0.9152, 0.8658], ["O", 0.7649, 0.034, 0.6662], ["O", 0.569, 0.782, 0.8616], ["P", 0.7139, 0.1312, 0.6564], ["Al", 0.8664, 0.0686, 0.8829], ["Al", 0.929, 0.8158, 0.8768], ["Al", 0.1932, 0.9406, 0.7541], ["Al", 0.7146, 0.8263, 0.8375], ["Al", 0.941, 0.4429, 0.807], ["O", 0.1652, 0.9582, 0.6816], ["O", 0.3197, 0.1491, 0.64], ["Al", 0.3305, 0.012, 0.6661], ["O", 0.206, 0.7468, 0.9032], ["O", 0.3027, 0.6275, 0.6406], ["O", 0.2062, 0.3552, 0.6373], ["O", 0.8152, 0.655, 0.7309], ["O", 0.6114, 0.6357, 0.8294], ["Al", 0.5745, 0.7851, 0.8983], ["O", 0.0229, 0.0621, 0.6384], ["O", 0.3835, 0.9134, 0.689], ["O", 0.4669, 0.4896, 0.9596], ["O", 0.589, 0.6458, 0.7405], ["O", 0.0882, 0.8844, 0.7831], ["Al", 0.5077, 0.8829, 0.8008], ["Al", 0.6314, 0.9478, 0.9447], ["Al", 0.5948, 0.2004, 0.7094], ["O", 0.0092, 0.5556, 0.6365], ["O", 0.109, 0.3087, 0.9617], ["O", 0.5676, 0.05, 0.6409], ["Al", 0.5108, 0.34, 0.6658], ["O", 0.2639, 0.1913, 0.8705], ["P", 0.0756, 0.0011, 0.6989], ["O", 0.8824, 0.4437, 0.7734], ["O", 0.3553, 0.0827, 0.7665], ["O", 0.6697, 0.827, 0.9641], ["O", 0.9608, 0.0659, 0.802], ["Al", 0.6575, 0.6449, 0.6567], ["O", 0.2614, 0.3686, 0.9118], ["O", 0.3727, 0.7153, 0.8074], ["O", 0.9661, 0.0006, 0.9615], ["O", 0.9589, 0.6026, 0.9195], ["O", 0.0993, 0.9925, 0.7305], ["O", 0.1693, 0.8175, 0.9571], ["P", 0.2663, 0.6454, 0.8317], ["O", 0.513, 0.5377, 0.6335], ["Al", 0.2036, 0.2143, 0.6568], ["O", 0.6435, 0.3495, 0.9602], ["Al", 0.2597, 0.889, 0.8712], ["O", 0.2901, 0.6402, 0.959], ["Al", 0.8355, 0.5027, 0.6525], ["O", 0.9951, 0.1402, 0.9111], ["O", 0.8077, 0.8209, 0.7664], ["Al", 0.4295, 0.4601, 0.924], ["P", 0.2918, 0.7875, 0.7086], ["O", 0.9111, 0.2637, 0.8117], ["O", 0.4202, 0.0632, 0.8771], ["O", 0.4682, 0.4048, 0.856], ["O", 0.4802, 0.845, 0.9184], ["Al", 0.1758, 0.6746, 0.653], ["Al", 0.3695, 0.513, 0.6561], ["O", 0.8201, 0.4861, 0.827], ["Al", 0.4532, 0.2613, 0.8785], ["O", 0.3639, 0.361, 0.6727], ["Al", 0.8078, 0.4778, 0.8654], ["O", 0.1161, 0.151, 0.6901], ["O", 0.5166, 0.6016, 0.8993], ["P", 0.447, 0.1337, 0.7933], ["O", 0.4629, 0.1817, 0.6852], ["O", 0.8104, 0.6407, 0.6392], ["O", 0.1139, 0.4942, 0.9118], ["O", 0.8577, 0.7977, 0.8206], ["Al", 0.3227, 0.2756, 0.8352], ["O", 0.6822, 0.9433, 0.814], ["Al", 0.764, 0.5146, 0.7077], ["P", 0.5222, 0.2454, 0.9416], ["O", 0.8049, 0.6359, 0.8662]]}, "definitions": "The barrier for holes is the channel's valence edge less the insulator's, and that for electrons is the insulator's conduction edge less the channel's. By our own rule, the glass's valence edge passes over one filled level for every 20 anions, which in oxides usually puts it 0.2 to 0.7 eV under the highest, and with nitrogen can put it further. Its conduction edge passes over up to as many empty levels that are spread over fewer than ten atoms.", "run_times": ["r²SCAN and HSE06 on the channel's crystal (4 atoms): 11 s on 16 vCPUs (Intel Xeon).", "melt, quench and vibrations of the glass with PET-MAD, 6 runs (119 atoms): 1,137 to 1,260 s each on 4 vCPUs (Intel Xeon).", "r²SCAN relaxation of the glass in the DFT code, 6 runs (119 atoms): 108 to 383 s each on 16 vCPUs (AMD EPYC, Intel Xeon).", "levels of the glass in the DFT code, once with HSE06 and twice with dielectric-dependent PBE0, 6 runs (119 atoms): 293 to 445 s each on 16 vCPUs (AMD EPYC).", "melt and quench of the insulator on the channel with PET-MAD, 10 runs (301 atoms): 725 to 1,901 s each on 16 vCPUs (AMD EPYC, Intel Xeon).", "r²SCAN relaxation of the stack in the DFT code, 10 runs (391 atoms): 341 to 1,658 s each on 16 vCPUs (AMD EPYC, Intel Xeon)."]}